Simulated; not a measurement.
{"formula": "Rb3NiO2", "space_group": "P4_2/mnm", "property": "relaxed structure and formation energy", "method": {"name": "r²SCAN+rVV10", "program": "dft", "known_error": "On compounds with a large volume per atom in our tests, it missed measured formation enthalpies by 0.06 eV per atom and volumes by 1.7% on average. Its competing phases and elements may have used one too. Put on one zero, their energies agreed within 0.13 meV per atom in nine of ten, but about one magnetic run in fifty ended in another state."}, "notes": ["A learned potential took the relaxation's first steps, and DFT finished it. No distortion of lower symmetry was looked for, except any that an order of spins or orbitals brings, so the crystal may be unstable against one.", "The hull is built from a list of measured and predicted phases of these elements, in the same method. Most of those were relaxed by a learned potential and then loosely by DFT, which in a few left the potential's cell as it was.", "In our tests the cohesive energies of 22 transition metals missed by 0.4 eV per atom on average, and a compound carries its elements' errors in proportion.", "A label such as Rb1 counts that element's sites, in the structure's order.", "The formation energy is relative to bcc Rb, ferromagnetic fcc Ni and O₂ molecules.", "Without a U, the gap in r²SCAN+rVV10 of a compound with moments on an open d shell can be several times too narrow.", "r²SCAN+rVV10 can choose the wrong magnetic order, or give one to a crystal that really has none."], "caution": "Some of these results are doubtful; see the notes after them.", "values": {"formation_energy_eV_per_atom": -1.146, "energy_above_hull_meV_per_atom": 0, "cohesive_energy_eV_per_atom": 3.33, "band_gap_eV": 0.72, "gap_is_direct": false, "least_direct_gap_eV": 0.83, "density_g_per_cm3": 4.11, "volume_Å3_per_atom": 23.37, "magnetic_order": "ferromagnetic", "kind_of_order_is_decided_in_this_method": false, "net_moment_μB_per_formula_unit": 1.0, "dimensions_of_bonding": 3, "is_polar": false, "nearest_neighbours_Å": {"Ni–O": 1.75, "Rb–O": 2.68}, "neighbours": {"Rb1": "2 O at 2.68 Å (180° apart) [4 more O at 3.98 Å]", "Rb2": "4 O at 2.88 Å [RbO₄ tetrahedron, angles 103 to 113°]", "Ni": "2 O at 1.75 Å (180° apart)", "O": "1 Ni at 1.75 Å and 5 Rb (1 at 2.68 and 4 at 2.88 Å) [ONiRb₅ octahedron, angles 77 to 100°]"}, "shortest_distances_of_other_pairs_Å": {"Rb–Rb": 3.57, "Rb–Ni": 3.57}, "lowest_mixture_of_other_formulas": [{"formula": "Rb5Ni2O4", "space_group": "P-1", "share_of_atoms": 0.611, "formation_energy_eV_per_atom": -1.208, "structure_is_by_analogy": true}, {"formula": "Rb2O", "space_group": "Fm-3m", "share_of_atoms": 0.333, "formation_energy_eV_per_atom": -1.123, "structure_is_from": "the Materials Project"}, {"formula": "Ni", "share_of_atoms": 0.056}], "energy_above_that_mixture_meV_per_atom": -34}, "structure": {"cell": {"a": 6.265, "c": 7.146}, "sites": [["Rb", "2a", 0, 0, 0], ["Rb", "4d", 0, 0.5, 0.25], ["Ni", "2b", 0, 0, 0.5], ["O", "4f", 0.3023, 0.3023, 0]], "relaxed_in": "r²SCAN+rVV10", "before_relaxation": {"source": "a calculated one from the Materials Project", "space_group": "P4_2/mnm", "cell": {"a": 6.337, "c": 7.571}, "sites": [["Rb", "2a", 0, 0, 0], ["Rb", "4d", 0, 0.5, 0.25], ["Ni", "2b", 0, 0, 0.5], ["O", "4f", 0.3, 0.3, 0]]}}, "notes_on_the_results": {"notes": ["Another state ties with parallel spins, which are shown by convention.", "The lowest orders that were compared lie within 1 meV per magnetic atom of each other, so in this method the crystal would order only below about 10 K, if at all, unless other pairs of spins couple more strongly.", "Another structure of this formula, one from the Materials Project in space group P4_12_12, lies 1 meV per atom below the crystal, which counts as a tie, and has nearly the same volume.", "The relaxed crystal is itself among the listed phases, one from the Materials Project, and the Materials Project or the COD lists a sample in its space group.", "The magnetic order is undecided, since the lowest states are too close to rank with confidence.", "The gap depends on the order: in r²SCAN+rVV10 and on the same k-points, another state, with opposed spins and no net moment, has a gap that is 0.15 eV wider.", "The band gap is indirect, from Γ to A. Both edges of the gap belong to the minority spin. The least direct gap within one spin lies at A."]}, "run_times": {"relaxation_and_ground_state": ["r²SCAN+rVV10 single point, 6 runs (12 atoms): from 8 s (48 k-points, light settings) to 13 s (48 k-points, spin-polarised, light settings) on 4 vCPUs (AMD EPYC), summing to 64 s.", "r²SCAN+rVV10 single point, 8 runs (spin-polarised): from 6 s (24 atoms, 24 k-points, light settings) to 23 s (24 atoms, 75 k-points) on 16 vCPUs, summing to 93 s.", "r²SCAN+rVV10 relaxation (12 atoms, 64 k-points, spin-polarised, 5 steps): 10 s on 16 vCPUs (AMD EPYC).", "r²SCAN+rVV10 single point with band energies, 2 runs (12 atoms, 150 k-points, spin-polarised): 8 s (bands at 20 k-points) and 9 s (bands at 68 k-points) on 16 vCPUs (AMD EPYC).", "Together these used 36 vCPU-minutes."]}}